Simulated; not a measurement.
{"formula": "YScCuAg", "space_group": "P4mm", "property": "orbital make-up of the electronic states", "method": {"name": "r²SCAN, with Löwdin's projections of the states", "program": "our DFT code", "known_error": "In our tests on 61 crystals, our DFT code and VASP agreed within 0.05 eV on a centre and 1 point on a share nine times in ten, but another choice of orbitals often changes a share by 10 to 60% of itself, and typically moves a centre by 0.1 eV, or by 0.3 for an early metal's d and 0.7 for a metal's p."}, "notes": ["Our DFT code projects the states on free atoms' orbitals, made orthogonal by Löwdin's method, and our own script averages over energy, so counts and shares are approximate.", "A shell's centre is the mean energy of the middle 80% of its filled states, over all its element's atoms, and its marks are the means around their 10% and 90% points. Its count includes its share of the bonds, so a formally empty shell has one too.", "Energies are from the Fermi level, and states are counted down to −12 eV, or −17 for Y 4d and Sc 3d. A shell may have gaps between its marks, so its centre is a mean and needn't be a level. Weight in a distant band can pull a mark far out, and the centre too.", "Densities of states are of both spins, and are converged to about 5%, except beside narrow peaks and in dips. Those at the Fermi level are averaged over about 0.1 eV, so beside a steep edge they take in its tail.", "The rest of the states lies in shells that aren't named, such as most elements' outer s, or in no orbital, as between the atoms. Most metals' empty p shells aren't projected on, so their neighbours' counts and shares take in part of that weight.", "The d shells of Y and Sc are wide enough to take in part of the neighbours' states, so their weight in the filled states and at the Fermi level can be too high."], "structure": {"cell": {"a": 3.408, "c": 6.977}, "sites": [["Y", "1a", 0, 0, 0], ["Sc", "1a", 0, 0, 0.4688], ["Cu", "1b", 0.5, 0.5, 0.2659], ["Ag", "1b", 0.5, 0.5, 0.7069]], "relaxed_in": "r²SCAN", "starting_structure": "a calculated one from the Alexandria database"}, "values": {"filled_shells": {"Y 4d": {"electrons_per_atom": 2.2, "centre_eV": -1.85, "lower_mark_eV": -4.6, "upper_mark_eV": -0.3}, "Sc 3d": {"electrons_per_atom": 1.9, "centre_eV": -1.75, "lower_mark_eV": -4.7, "upper_mark_eV": -0.2}, "Cu 3d": {"electrons_per_atom": 9.7, "centre_eV": -3.2, "lower_mark_eV": -3.6, "upper_mark_eV": -2.7}, "Ag 4d": {"electrons_per_atom": 9.7, "centre_eV": -5.34, "lower_mark_eV": -5.7, "upper_mark_eV": -4.7}}, "states_at_the_fermi_level_per_eV_per_atom": 0.61, "mean_states_per_eV_per_atom_in_ranges_from_the_fermi_level": {"−1.5 to 0 eV": 0.59, "−0.3 to 0 eV": 0.66, "0 to 0.3 eV": 0.64, "0 to 1.5 eV": 0.87}, "shares_at_the_fermi_level_percent": {"Sc 3d": 35, "Y 4d": 32, "Cu 3d": 4, "Ag 4d": 2, "the rest": 28}, "states_at_the_fermi_level_per_eV_per_atom_of_its_element": {"Y 4d": 0.77, "Sc 3d": 0.84, "Cu 3d": 0.099, "Ag 4d": 0.045}}, "ground_state": {"method": "r²SCAN", "program": "our DFT code", "energy_above_hull_meV_per_atom": 36, "magnetic_order": "none"}, "notes_on_the_results": {"notes": ["Within 1.5 eV of the Fermi level the density of states, per eV and atom and averaged over about 0.1 eV, is highest (1.43) at +0.80 eV. It stays above half of that from +0.23 to +0.93 eV. Within 1.5 eV of the Fermi level it is lowest (0.12) at +1.10 eV."]}, "run_times": {"this_property": ["Our DFT code, r²SCAN single point with density of states (4 atoms, 500 k-points, 3,610-point k-mesh for the density of states): 33 s on 4 vCPUs (AMD EPYC)."]}}